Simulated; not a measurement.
{"formula": "MoS2", "space_group": "P6_3/mmc", "property": "a dopant's or impurity's charge states, levels and formation energy", "of": {"defect": "Gd on Mo's site"}, "series": ["Guests on Mo's site in MoS2 (P6_3/mmc)", "Gd on Mo's site in different crystals"], "results": {"r²SCAN+rVV10": {"method": {"name": "r²SCAN+rVV10 supercell at one k-point, searched from several starting structures in PBEsol, corrected for its size, and set against HSE06's band edges, with the energies of the states that are stable or nearly so from a larger supercell of 114 atoms, with the 4f electrons of Gd held in the core, as many as Gd³⁺ has", "program": "VASP 6.6.1 for the supercells and the alignment of the band edges, and our DFT code for the host's permittivities, gap in HSE06 and competing phases, with our own scripts for the search, the relaxations and the size correction", "known_error": "As it's run here, 23 levels of single acceptors were 0.20 eV from measured ones on average, or 48% of their mean depth, and mostly too deep. It gave no value for 1 more, which may be the harder ones. The tests of the method as it's run here weren't blind: the calculation, and our rules for which values count, were refined after results on those cases had been seen, though nothing was fitted to them. With earlier builds and no larger supercell, a blind test missed our pass mark on 15 acceptors, whose depths were 0.20 eV from measured ones on average (75% of the mean depth), and mostly too large. Any level at which the 4f shell of Gd gains or loses an electron is missing, and so is any charge that needs one. Formation energies were checked only for 8 interstitial 3d metals in Si, and were 0.43 eV (16%) from measured ones on average, and mostly too low.", "formation_energies": "They are VASP's, all raised by 0.06 eV, which is our DFT code's difference from it on single points at a charge of −1, each with its own elements. That is because VASP's PAW files here are lighter."}, "values": {"host_band_gap_in_HSE06_eV": 1.48, "stable_charges": [0, -1, -2, -3], "transition_levels": [{"charges": "0/-1", "above_valence_band_eV": 0.11, "below_conduction_band_eV": 1.37}, {"charges": "-1/-2", "above_valence_band_eV": 0.78, "below_conduction_band_eV": 0.7}, {"charges": "-2/-3", "above_valence_band_eV": 1.22, "below_conduction_band_eV": 0.26}], "formation_energy_with_fermi_level_at_valence_band_top_eV": {"+1": 4.84, "0": 4.28, "-1": 4.39, "-2": 5.17, "-3": 6.39}, "formation_energy_with_fermi_level_in_mid_gap_eV": 3.65, "growth_for_these_energies": {"favours_the_defect": "most", "chemical_potentials_from_elements_at_0_K_eV": {"Gd": -6.14, "Mo": -2.97}, "in_equilibrium_with": ["elemental S", "solid Gd₁₀S₁₉ from the Materials Project"]}, "unpaired_electrons_outside_4f_shells": {"0": 1, "-1": null, "-2": 1, "-3": 0}}, "bader_charges": {"method": "Bader's partition of r²SCAN+rVV10's density in our DFT code, on VASP's structures and spins, in units of e. They are usually much smaller than formal charges.", "by_the_cell's_charge": {"0": {"guest": 1.62, "atom_that_it_replaces": 1.32, "nearest_neighbours": [{"element": "S", "count": 6, "mean_charge": -0.74, "in_the_perfect_crystal": -0.66}]}, "−1": {"guest": 1.6, "atom_that_it_replaces": 1.32, "nearest_neighbours": [{"element": "S", "count": 6, "mean_charge": -0.77, "in_the_perfect_crystal": -0.66}]}, "−2": {"guest": 1.57, "atom_that_it_replaces": 1.32, "nearest_neighbours": [{"element": "S", "count": 6, "mean_charge": -0.8, "in_the_perfect_crystal": -0.66}]}, "−3": {"guest": 1.55, "atom_that_it_replaces": 1.32, "nearest_neighbours": [{"element": "S", "count": 6, "mean_charge": -0.83, "in_the_perfect_crystal": -0.66}]}}}, "second_code": {"method": "Our DFT code repeated the stable states in r²SCAN+rVV10 as single points on VASP's structures and spins, with its own PAW files and its own energies of the elements. It then searched each for a lower electronic state, with the spin free and the atoms held. The structures, the band edges, any change in a larger supercell and any hydrogen-like estimate are taken from the first calculation, so those aren't checked.", "levels_above_valence_band": {"(0/−1)": {"VASP_eV": 0.11, "dft_eV": 0.1, "difference_as_percent_of_the_gap": -0.5}, "(−1/−2)": {"VASP_eV": 0.78, "dft_eV": 0.76, "difference_as_percent_of_the_gap": -1.4}, "(−2/−3)": {"VASP_eV": 1.22, "dft_eV": 1.19, "difference_as_percent_of_the_gap": -2.0}}, "formation_energy_from_the_elements_in_mid_gap": {"VASP_eV": 0.42, "dft_eV": 0.49, "difference_as_percent": 15.2}, "search_by_charge": {"0": "It found no state more than 0.05 eV lower.", "−1": "It found no state more than 0.05 eV lower.", "−2": "It found no state more than 0.05 eV lower.", "−3": "It found no state more than 0.05 eV lower."}}, "g0w0": {"method": "Our DFT code ran G₀W₀ from r²SCAN, without spin–orbit coupling, on the host's own cell, with a k-mesh of 5×5×2, and on the defect's closed shells, with the supercell's 54 sites and one k-point. A closed shell's quasiparticle gives the level with the atoms held, and our own code corrects that for the cell's size, taking its charge as a point. It also adds the change that treating the layers as dielectric slabs makes to r²SCAN+rVV10's level in that cell. VASP's energy of the relaxation that follows is added where an electron leaves, and subtracted where one arrives. A level that takes several electrons at once is the mean of its steps. These levels weren't converged in the cell's size or checked against measurements, and a d or f level can depend strongly on the functional from which G₀W₀ starts.", "host's_gap_eV": 1.41, "levels": {"(0/−1)": {"r²SCAN+rVV10's_level_as_percent_of_HSE06's_gap": 7, "doubt": "Our DFT code warned of this quasiparticle, or it mixes several of r²SCAN's orbitals.", "G₀W₀'s_level_above_its_valence_band_eV": 0.12, "as_percent_of_its_gap": 8, "steps": [{"from_charge": -1, "to_charge": 0, "G₀W₀'s_level_with_the_atoms_held_eV": 0.1, "r²SCAN+rVV10's_relaxation_energy_eV": 0.07, "change_in_a_larger_supercell_eV": -0.05}]}, "(−1/−2)": {"r²SCAN+rVV10's_level_as_percent_of_HSE06's_gap": 53, "G₀W₀'s_level_above_its_valence_band_eV": 0.72, "as_percent_of_its_gap": 51, "steps": [{"from_charge": -1, "to_charge": -2, "G₀W₀'s_level_with_the_atoms_held_eV": 0.68, "r²SCAN+rVV10's_relaxation_energy_eV": 0.04, "change_in_a_larger_supercell_eV": 0.08}]}, "(−2/−3)": {"r²SCAN+rVV10's_level_as_percent_of_HSE06's_gap": 82, "doubt": "Our DFT code warned of this quasiparticle, or it mixes several of r²SCAN's orbitals.", "G₀W₀'s_level_above_its_valence_band_eV": 1.27, "as_percent_of_its_gap": 90, "steps": [{"from_charge": -3, "to_charge": -2, "G₀W₀'s_level_with_the_atoms_held_eV": 1.22, "r²SCAN+rVV10's_relaxation_energy_eV": 0.01, "change_in_a_larger_supercell_eV": 0.04}]}}}}, "HSE06": {"method": {"name": "HSE06 supercell at one k-point, with the atoms relaxed from where r²SCAN+rVV10 left them after a search in PBEsol, and corrected for its size, with r²SCAN+rVV10's changes of energy in a larger supercell of 114 atoms, with the 4f electrons of Gd held in the core, as many as Gd³⁺ has", "program": "Our DFT code, after the semilocal runs in VASP 6.6.1, with our own scripts for the search, the relaxations and the size correction", "known_error": "As it's run here, 22 levels of single acceptors were 0.12 eV from measured ones on average, or 29% of their mean depth. It gave no value for 2 more, which may be the harder ones. The tests of the method as it's run here weren't blind: the calculation, and our rules for which values count, were refined after results on those cases had been seen, though nothing was fitted to them. Any level at which the 4f shell of Gd gains or loses an electron is missing, and so is any charge that needs one."}, "values": {"host_band_gap_eV": 1.35, "stable_charges": [0, -1, -2, -3], "transition_levels": [{"charges": "0/-1", "rests_on": "a hydrogen-like model with r²SCAN's band mass", "above_valence_band_eV": 0.09, "below_conduction_band_eV": 1.26, "kind": "shallow acceptor"}, {"charges": "-1/-2", "above_valence_band_eV": 0.6, "below_conduction_band_eV": 0.75}, {"charges": "-2/-3", "above_valence_band_eV": 1.05, "below_conduction_band_eV": 0.3}]}}, "DD-RSH-CAM": {"method": {"name": "DD-RSH-CAM supercell at one k-point, with the atoms relaxed from where r²SCAN+rVV10 left them after a search in PBEsol, and corrected for its size, with r²SCAN+rVV10's changes of energy in a larger supercell of 114 atoms, with the 4f electrons of Gd held in the core, as many as Gd³⁺ has", "program": "Our DFT code, after the semilocal runs in VASP 6.6.1, with our own scripts for the search, the relaxations and the size correction", "known_error": "As it's run here, 20 levels of single acceptors were 0.53 eV from measured ones on average, or 122% of their mean depth, and mostly too deep. We count that as a miss. It gave no value for 4 more, which may be the harder ones. The tests of the method as it's run here weren't blind: the calculation, and our rules for which values count, were refined after results on those cases had been seen, though nothing was fitted to them. Any level at which the 4f shell of Gd gains or loses an electron is missing, and so is any charge that needs one."}, "values": {"host_band_gap_eV": 1.38, "stable_charges": [0, -1, -2, -3], "transition_levels": [{"charges": "0/-1", "rests_on": "a hydrogen-like model with r²SCAN's band mass", "above_valence_band_eV": 0.09, "below_conduction_band_eV": 1.29, "kind": "shallow acceptor"}, {"charges": "-1/-2", "above_valence_band_eV": 0.63, "below_conduction_band_eV": 0.75}, {"charges": "-2/-3", "above_valence_band_eV": 1.08, "below_conduction_band_eV": 0.3}]}}}, "agreement": "The functionals r²SCAN+rVV10, HSE06 and DD-RSH-CAM agree that this defect can turn negative (an acceptor level), and that it is stable at a charge of 0, −1, −2 and −3. A level counts here however deep it is, and needn't dope the crystal. Of the levels that can be compared, (−1/−2) differs most: r²SCAN+rVV10, HSE06 and DD-RSH-CAM put it 53%, 44% and 46% of the way up their gaps, and differ by 9% of the gap. These results aren't independent: the hybrids start from r²SCAN+rVV10's structures and spins, or from each other's, and try no other charge, and r²SCAN+rVV10 takes HSE06's band edges.", "formation_energy_from_the_elements_in_mid_gap": {"about": "The guest comes from its element at 0 K, and any atom that it replaces returns to its own, so no compound limits their chemical potentials. The Fermi level is in the middle of HSE06's gap, and each method has its own lowest charge there. The elements have r²SCAN's structures and magnetic orders in each method, but for weak moments and moves worth under 0.05 eV, and any change that r²SCAN found in a larger supercell is added in each. Unless it's noted otherwise, the r²SCAN and rev-vdW-DF2 values are VASP's, shifted by our DFT code's difference from it on single points in r²SCAN. The HSE06 value comes from the same code and supercells as its levels, with no dispersion forces. The rev-vdW-DF2 value comes from single points in VASP on r²SCAN's structures and spins, at each charge within 0.5 eV of the lowest in r²SCAN. HSE06's and rev-vdW-DF2's formation energies haven't been checked against measurements. The charge in mid-gap is −1 in r²SCAN+rVV10, −2 in HSE06, −1 in rev-vdW-DF2. HSE06's value rests on elemental Mo, and a hybrid is poorly suited to a metal with partly filled d bands. The 4f electrons of Gd are held in the core, in the metal too, which may move all these values alike by some tenths of an eV.", "r²SCAN+rVV10": {"program": "VASP, shifted towards our DFT code", "charge": -1, "energy_eV": 0.49}, "HSE06": {"program": "our DFT code", "charge": -2, "energy_eV": 0.66, "by_charge_with_fermi_level_at_valence_band_top_eV": {"−1": 1.4, "−2": 2.0, "−3": 3.06}}, "rev-vdW-DF2": {"program": "VASP, shifted towards our DFT code", "charge": -1, "energy_eV": 0.54}, "agreement": {"on_the_sign": "they agree", "spread_eV": 0.17, "spread_as_percent_of_the_mean_size": 30}}, "explaining_quantities": {"about": "These are for the first supercell, and the charges that came out stable, except those whose energy is only an estimate. Each functional relaxes from the last one's structure, and stops once it's predicted to gain under 8 meV more (16 in r²SCAN, after its first step), so distances may be a few hundredths of an Å off its own minimum, or still the last one's. One k-point can split bonds that should be equal, by as much as 6% for a soft centre in a narrow gap, and so a splitting of that size doesn't show a real distortion. A guest's move off its site may be false too. Orbitals are Kohn–Sham ones at the supercell's one k-point, which misses the band edges, and count from that functional's own valence-band top with no correction for the cell's charge, so they aren't transition levels. The nearest atoms needn't all be bonded.", "host_band_edges_on_r²SCAN+rVV10's_structure_with_the_mean_potentials_aligned": {"r²SCAN+rVV10": {"valence_band_top_eV": 0.0, "conduction_band_bottom_eV": 1.02}, "HSE06": {"valence_band_top_eV": -0.29, "conduction_band_bottom_eV": 1.19}}, "host_static_permittivity_in_r²SCAN_principal_values": [5.8, 14.8, 14.8], "r²SCAN+rVV10": {"moments_and_shares": "within VASP's atomic spheres", "nearest_atoms_of_the_replaced_atom_Å": {"S": [2.4, 2.4, 2.4, 2.4, 2.4, 2.41]}, "by_charge": {"0": {"nearest_atoms_Å": {"S": [2.59, 2.59, 2.6, 2.61, 2.61, 2.61], "Mo": [3.22, 3.23]}, "guest_off_its_site_Å": 0.03, "largest_move_of_a_host_atom_Å": 0.25, "the_cell's_moment_μB": 1, "moment_on_the_guest_μB": 0.07, "highest_filled_orbital": {"eV": -0.4, "percent_on_the_guest": 4}, "lowest_empty_orbital": {"eV": -0.13, "percent_on_the_guest": 7}}, "-1": {"is_settled": false, "no_atom_moved_in_this_functional": true, "nearest_atoms_Å": {"S": [2.59, 2.59, 2.6, 2.6, 2.61, 2.61], "Mo": [3.21, 3.22, 3.23]}, "guest_off_its_site_Å": 0.02, "largest_move_of_a_host_atom_Å": 0.22, "the_cell's_moment_μB": 0, "highest_filled_orbital": {"eV": -0.07, "percent_on_the_guest": 7}, "lowest_empty_orbital": {"eV": 0.3, "percent_on_the_guest": 10}}, "-2": {"no_atom_moved_in_this_functional": true, "nearest_atoms_Å": {"S": [2.59, 2.59, 2.61, 2.61, 2.61, 2.61], "Mo": [3.22, 3.22, 3.23, 3.23, 3.24, 3.24]}, "guest_off_its_site_Å": 0.02, "largest_move_of_a_host_atom_Å": 0.22, "the_cell's_moment_μB": 1, "moment_on_the_guest_μB": 0.07, "highest_filled_orbital": {"eV": 0.44, "percent_on_the_guest": 9}, "lowest_empty_orbital": {"eV": 0.66, "percent_on_the_guest": 10}}, "-3": {"no_atom_moved_in_this_functional": true, "nearest_atoms_Å": {"S": [2.6, 2.6, 2.61, 2.61, 2.61, 2.61], "Mo": [3.22, 3.22, 3.22, 3.23, 3.24, 3.24]}, "guest_off_its_site_Å": 0.01, "largest_move_of_a_host_atom_Å": 0.21, "the_cell's_moment_μB": 0, "highest_filled_orbital": {"eV": 0.76, "percent_on_the_guest": 10}, "lowest_empty_orbital": {"eV": 1.09, "percent_on_the_guest": 0}}}}, "HSE06": {"moments_and_shares": "Hirshfeld's and Voronoi's, in our DFT code", "nearest_atoms_of_the_replaced_atom_Å": {"S": [2.39, 2.39, 2.39, 2.39, 2.39, 2.39]}, "by_charge": {"-1": {"nearest_atoms_Å": {"S": [2.59, 2.59, 2.6, 2.6, 2.61, 2.61], "Mo": [3.22, 3.23]}, "guest_off_its_site_Å": 0.02, "largest_move_of_a_host_atom_Å": 0.24, "the_cell's_moment_μB": 0, "highest_filled_orbital": {"eV": -0.13, "percent_on_the_guest": 6}, "lowest_empty_orbital": {"eV": 0.65, "percent_on_the_guest": 7}}, "-2": {"nearest_atoms_Å": {"S": [2.59, 2.59, 2.6, 2.6, 2.61, 2.61], "Mo": [3.22, 3.23, 3.23]}, "guest_off_its_site_Å": 0.02, "largest_move_of_a_host_atom_Å": 0.23, "the_cell's_moment_μB": 1, "moment_on_the_guest_μB": 0.09, "highest_filled_orbital": {"eV": 0.47, "percent_on_the_guest": 7}, "lowest_empty_orbital": {"eV": 1.08, "percent_on_the_guest": 7}}, "-3": {"nearest_atoms_Å": {"S": [2.59, 2.59, 2.6, 2.6, 2.61, 2.61], "Mo": [3.22, 3.22, 3.22, 3.23, 3.24, 3.24]}, "guest_off_its_site_Å": 0.01, "largest_move_of_a_host_atom_Å": 0.22, "the_cell's_moment_μB": 0, "highest_filled_orbital": {"eV": 0.86, "percent_on_the_guest": 7}, "lowest_empty_orbital": {"eV": 1.4, "percent_on_the_guest": 0}}}}, "DD-RSH-CAM": {"moments_and_shares": "Hirshfeld's and Voronoi's, in our DFT code", "nearest_atoms_of_the_replaced_atom_Å": {"S": [2.39, 2.39, 2.39, 2.39, 2.39, 2.39]}, "by_charge": {"-1": {"nearest_atoms_Å": {"S": [2.6, 2.6, 2.61, 2.61, 2.61, 2.62], "Mo": [3.22, 3.22, 3.24, 3.24]}, "guest_off_its_site_Å": 0.02, "largest_move_of_a_host_atom_Å": 0.24, "the_cell's_moment_μB": 0, "highest_filled_orbital": {"eV": -0.1, "percent_on_the_guest": 6}, "lowest_empty_orbital": {"eV": 0.68, "percent_on_the_guest": 8}}, "-2": {"nearest_atoms_Å": {"S": [2.6, 2.6, 2.61, 2.61, 2.62, 2.62], "Mo": [3.22, 3.23, 3.23, 3.24, 3.24, 3.25]}, "guest_off_its_site_Å": 0.02, "largest_move_of_a_host_atom_Å": 0.24, "the_cell's_moment_μB": 1, "moment_on_the_guest_μB": 0.08, "highest_filled_orbital": {"eV": 0.46, "percent_on_the_guest": 7}, "lowest_empty_orbital": {"eV": 1.09, "percent_on_the_guest": 8}}, "-3": {"nearest_atoms_Å": {"S": [2.6, 2.6, 2.61, 2.61, 2.61, 2.62], "Mo": [3.22, 3.22, 3.22, 3.23, 3.24, 3.24]}, "guest_off_its_site_Å": 0.01, "largest_move_of_a_host_atom_Å": 0.23, "the_cell's_moment_μB": 0, "highest_filled_orbital": {"eV": 0.83, "percent_on_the_guest": 7}, "lowest_empty_orbital": {"eV": 1.43, "percent_on_the_guest": 0}}}}}, "structure": {"host": {"relaxed_in": "r²SCAN+rVV10", "relaxed_by": "our DFT code", "cell": {"a": 3.173, "c": 12.436}, "sites": [["Mo", "2c", "1/3", "2/3", 0.25], ["S", "4f", "1/3", "2/3", 0.6249]], "starting_structure": "a measured one from the Crystallography Open Database"}, "defect_in_r²SCAN+rVV10": {"supercell_vectors_Å": [[9.52, 0.0, 0.0], [4.76, 8.244, 0.0], [0.0, 0.0, 12.436]], "the_16_nearest_atoms_from_the_guest_by_charge_Å": {"0": [["S", -1.76, -0.99, 1.61], ["S", -1.75, -0.99, -1.64], ["S", 1.78, -1.01, 1.61], ["S", 1.77, -1.0, -1.63], ["S", 0.0, 2.06, 1.6], ["S", 0.0, 2.05, -1.63], ["Mo", -1.67, -2.76, -0.02], ["Mo", -3.23, 0.0, -0.02], ["Mo", 3.24, -0.02, -0.02], ["Mo", 1.68, -2.79, -0.02], ["Mo", 1.57, 2.85, -0.02], ["Mo", -1.6, 2.84, -0.02], ["S", 0.0, -3.61, 1.51], ["S", 0.0, -3.61, -1.55], ["S", 3.16, 1.85, 1.52], ["S", 3.16, 1.85, -1.55]], "-1, not settled": [["S", -1.75, -1.0, -1.62], ["S", -1.75, -1.0, 1.63], ["S", 1.78, -1.0, -1.61], ["S", 1.78, -1.0, 1.61], ["S", 0.02, 2.06, -1.6], ["S", 0.02, 2.05, 1.61], ["Mo", -1.63, -2.77, 0.0], ["Mo", -3.22, -0.01, 0.0], ["Mo", 1.67, -2.77, 0.0], ["Mo", 3.24, -0.01, 0.0], ["Mo", -1.56, 2.84, 0.0], ["Mo", 1.6, 2.82, 0.0], ["S", 0.02, -3.62, -1.53], ["S", 0.02, -3.63, 1.54], ["S", -3.14, 1.85, -1.53], ["S", -3.14, 1.85, 1.54]], "-2": [["S", -1.74, -1.0, 1.64], ["S", -1.75, -1.0, -1.63], ["S", 1.77, -1.0, 1.63], ["S", 1.77, -1.0, -1.63], ["S", 0.02, 2.04, 1.63], ["S", 0.02, 2.04, -1.62], ["Mo", -1.63, -2.77, 0.0], ["Mo", -3.22, -0.01, 0.0], ["Mo", 1.66, -2.77, 0.0], ["Mo", -1.57, 2.83, 0.0], ["Mo", 3.24, -0.02, 0.0], ["Mo", 1.6, 2.82, 0.0], ["S", 0.02, -3.63, -1.53], ["S", 0.02, -3.63, 1.53], ["S", -3.14, 1.84, 1.53], ["S", -3.14, 1.85, -1.53]], "-3": [["S", -1.74, -1.0, 1.65], ["S", -1.74, -1.0, -1.65], ["S", 1.76, -0.99, -1.64], ["S", 1.76, -0.99, 1.65], ["S", 0.02, 2.03, 1.64], ["S", 0.02, 2.03, -1.64], ["Mo", 1.65, -2.77, 0.0], ["Mo", -1.63, -2.78, 0.0], ["Mo", -1.57, 2.81, 0.0], ["Mo", -3.23, -0.02, 0.0], ["Mo", 3.24, -0.03, 0.0], ["Mo", 1.59, 2.82, 0.0], ["S", 0.02, -3.64, -1.53], ["S", 0.01, -3.64, 1.54], ["S", -3.15, 1.84, 1.53], ["S", -3.15, 1.84, -1.53]]}}}, "notes": {"on all the methods": ["Charges from +1 to −3 were calculated, in a supercell of 54 atoms whose images lie 9.5 Å apart. There, at one mean-value k-point, away from Γ, VASP relaxed 38 defect structures with PBEsol, and then, with r²SCAN+rVV10, the best at each charge that the defect held. A relaxation stops, often at its first step in the second functional, once it is predicted to gain under 4 meV more in the first or 8 meV in the second (16 after its first step), and that gain is counted. One that runs out of steps may have up to 50 meV left. The size correction (after Kumagai and Oba) uses a static permittivity of 5.8 to 14.8 by axis. That correction takes the crystal as uniform, and served for the search's comparisons of sites, structures and spins in PBEsol and r²SCAN+rVV10, and for relaxation energies. For the formation energies and levels it was then replaced, in each functional and supercell, by a like correction for a Gaussian charge in a stack of dielectric slabs, one for each layer, with 0.7 Å of vacuum between them and the same overall permittivities. That includes a dipole across the nearest gap between layers, whose size was matched to the far atoms' potentials. None of the tests against measurements used the slabs. Of the structures in PBEsol, 16 began from random distortions, at charges of 0, −1, −2 and −3. Where PBEsol left other forms near the best there, the lowest few were relaxed in r²SCAN+rVV10 too. That stage found no clearly lower state that is counted.", "This Gd has its usual valence at a charge of −1, so at −3 the last electrons may be trapped on the host's atoms beside it.", "Only the nearest neighbours are listed, so longer bonds may be left out.", "Every value leaves out spin–orbit coupling, which in r²SCAN+rVV10 hardly changes the host's gap.", "The host was relaxed with its symmetry kept. On a coarser k-mesh that both codes took, VASP's gap with the supercell's PAW files differs from our DFT code's in HSE06 by +0.013 eV (+0.9%), and in DD-RSH-CAM by +0.011 eV (+0.7%).", "DD-RSH-CAM's share of exact exchange comes from the electronic permittivity in r²SCAN, and wasn't made self-consistent. Fitted to the screening in the random-phase approximation on r²SCAN's bands, its inverse range is 1.39 Å⁻¹.", "The search can still miss a lower structure. In 91 settled defects of a random sample, twelve further random starting structures at each charge that they held lowered the least energy at some Fermi level by over 0.1 eV in 11, in r²SCAN's first supercell. The median of those falls was 0.4 eV (17% of the gap), and the largest 1.9 eV. Counting unstable charges too, 27 of 424 states fell by over 0.1 eV. This record's values include no such further random structures.", "These energies rest on one k-point, even in the larger supercell. ", "To scale any error here, 0.1 eV is 6.8% of this crystal's gap in HSE06. The tests and other runs of ours that the methods' notes cite mostly used earlier builds of the programs."], "on r²SCAN+rVV10": ["Aligned by the mean electrostatic potential, HSE06's valence-band top lies 0.29 eV below r²SCAN+rVV10's, and its conduction-band bottom 0.17 eV above r²SCAN+rVV10's, whose gap is 1.02 eV with the supercell's settings. Unless it is said below, a deep level stays put while those edges move, so its depth changes by that edge's shift.", "With r²SCAN+rVV10, VASP also relaxed the states that are stable or nearly so in a larger supercell, of 114 atoms whose images lie 13.8 Å apart, and corrected them likewise. That changed their energies by −0.40 eV at 0, −0.45 eV at −1, −0.37 eV at −2 and −0.33 eV at −3. Relaxations with four k-points were also run there, but one of them didn't finish, moved the far atoms too or let a carrier into a band, so these energies are the one k-point's. The results include those changes, while the structures are the first cell's. Any other charge takes the change of the nearest one that was repeated. Counting from the valence-band top, the first cell alone gave (0/−1) at 0.16 eV; (−1/−2) at 0.70 eV; (−2/−3) at 1.18 eV. A still larger cell might move the formation energy by up to as much again, either way.", "Where one more hole or electron leaves the structure and the other spins much as they were, the number of such carriers that are taken to move with their band edge grows by at most one, and beyond the stable charges it doesn't fall. ", "At a charge of −1, it has 6 S at 2.60 Å, where Mo had 6 S at 2.40 Å. At a charge of 0, with one unpaired electron and 78% of the atoms' spin on five Mo, it has 6 S at 2.59 to 2.61 Å, where Mo had 6 S at 2.40 Å. At a charge of −2, with one unpaired electron and 79% of the atoms' spin on six Mo and one Gd, it has 6 S at 2.60 Å, where Mo had 6 S at 2.40 Å. At a charge of −3, it has 6 S at 2.61 Å, where Mo had 6 S at 2.40 Å.", "Each layer's mean position in its plane was held, since in a supercell one defect can make whole layers slide, as it couldn't in a large crystal. The spin isn't settled, since in the first supercell, with two unpaired electrons the charge of −1 lies only about 0.07 eV higher than with none. The 4f electrons of Gd are held in the core, so any band edge, level or trapping that they would bring is left out. That near the conduction-band bottom, and at so high a charge, (−2/−3) may not lie in the gap at all, given the error of the correction for the cell's size.", "At a charge of +1, where it isn't stable, the last carriers may be the band's own, which only so small a cell holds near the defect.", "The chemical potentials rest on energies at 0 K in r²SCAN+rVV10, by our DFT code, of the elements, the host and any competing phases, each relaxed within its symmetry and searched for lower magnetic states in small cells. Those phases were picked from lists of known and predicted crystals by earlier calculations and learned potentials' estimates, so one may have been missed. Unmeasured cells that seem to be only the host with a little of the guest weren't counted.", "In our DFT code's runs too the 4f electrons of Gd were held in the core, which can put a potential that is counted from the metal some tenths of an eV off."], "on HSE06": ["Our DFT code then relaxed the perfect cell and six of the defect's structures in HSE06, on the same lattice but without dispersion forces. The perfect cell's atoms moved by up to 0.02 Å, which gained 0.14 eV, and the defect's structures were given the same moves beforehand. The valence-band top and the gap of 1.35 eV are HSE06's by our DFT code for the crystal's own cell, whose atoms were relaxed likewise, but on a k-mesh and with its symmetry kept. That narrowed the gap by 0.13 eV.", "At each structure's end our DFT code searched for a lower electronic state, with the net spin free. The atoms were held in that search, so it can miss a state that is lower only once they have moved. At a charge of +1 it found a state 0.11 eV lower, with a net moment of 0.0 μB, which isn't counted, since a carrier is in a band or a wide orbital there, which gains too much by exchange with itself in so small a cell.", "With r²SCAN+rVV10, VASP also relaxed the states that are stable or nearly so in a larger supercell, of 114 atoms whose images lie 13.8 Å apart, and corrected them likewise. That changed their energies by −0.40 eV at 0, −0.45 eV at −1, −0.37 eV at −2 and −0.33 eV at −3. Relaxations with four k-points were also run there, but one of them didn't finish, moved the far atoms too or let a carrier into a band, so these energies are the one k-point's. HSE06 wasn't run in that cell, and its energies at those charges are given the same changes. Any other charge takes the change of the nearest one that was repeated.", "As the Fermi level rises through the gap, the defect's charge goes from 0 to −1, then −2, then −3. (0/−1) is shallow: no deeper state of its hole was found, and a hydrogen-like model with a calculated band mass of 0.74 free-electron masses binds it by roughly 0.086 eV. (−1/−2) lies 0.60 eV above the valence-band top and 0.75 eV below the conduction-band bottom. (−2/−3) lies 1.05 eV above the valence-band top and 0.30 eV below the conduction-band bottom. No positive state was found to be stable in the gap (though the crossing (+1/−1) lies only 0.30 eV inside the valence band).", "Counting from the valence-band top, the study from r²SCAN+rVV10's energies, in HSE06's gap of 1.48 eV on r²SCAN's structure, has (0/−1) at 0.11 eV; (−1/−2) at 0.78 eV; (−2/−3) at 1.22 eV.", "At a charge of −1, it has 6 S at 2.60 Å, where Mo had 6 S at 2.39 Å. At a charge of −2, with one unpaired electron and 69% of the atoms' spin on six Mo and one Gd, it has 6 S at 2.60 Å, where Mo had 6 S at 2.39 Å. At a charge of −3, it has 6 S at 2.60 Å, where Mo had 6 S at 2.39 Å.", "The defect's own relaxation in HSE06 gained 0.01 eV at +1, 0.02 eV at 0, 0.01 eV at −1, 0.01 eV at −2 and 0.01 eV at −3.", "Each layer's mean position in its plane was held, since in a supercell one defect can make whole layers slide, as it couldn't in a large crystal. The 4f electrons of Gd are held in the core, so any band edge, level or trapping that they would bring is left out. That near the conduction-band bottom, and at so high a charge, (−2/−3) may not lie in the gap at all, given the error of the correction for the cell's size.", "A shallow level's depth isn't the hybrid's own, since the model takes the mass and permittivity that the study in r²SCAN used."], "on DD-RSH-CAM": ["Our DFT code then relaxed the perfect cell and six of the defect's structures in DD-RSH-CAM, on the same lattice but without dispersion forces. The perfect cell's atoms moved by up to 0.02 Å, which gained 0.14 eV, and the defect's structures were given the same moves beforehand. The valence-band top and the gap of 1.38 eV are DD-RSH-CAM's by our DFT code for the crystal's own cell, whose atoms were relaxed likewise, but on a k-mesh and with its symmetry kept. That narrowed the gap by 0.11 eV. DD-RSH-CAM's share of exact exchange falls from 100% at short range to 8% at long range, which is the inverse of the crystal's electronic permittivity, and is half way between at 0.3 Å. Where a band edge is made of d levels whose shell isn't full, DD-RSH-CAM's gap can be far too wide: by 1 to 3 eV in the monoxides from MnO to NiO (Liu et al., 2020, J. Phys.: Condens. Matter 32, 015502). In our tests it is 0.7 eV too wide in TiO₂, whose shell is empty, and in LiCoO₂, whose cobalt has no moment, it is 6.5 eV where HSE06 gives 4.2.", "At each structure's end our DFT code searched for a lower electronic state, with the net spin free. The atoms were held in that search, so it can miss a state that is lower only once they have moved. At a charge of +1 it found a state 0.09 eV lower, with a net moment of 0.0 μB, which isn't counted, since a carrier is in a band or a wide orbital there, which gains too much by exchange with itself in so small a cell.", "With r²SCAN+rVV10, VASP also relaxed the states that are stable or nearly so in a larger supercell, of 114 atoms whose images lie 13.8 Å apart, and corrected them likewise. That changed their energies by −0.40 eV at 0, −0.45 eV at −1, −0.37 eV at −2 and −0.33 eV at −3. Relaxations with four k-points were also run there, but one of them didn't finish, moved the far atoms too or let a carrier into a band, so these energies are the one k-point's. DD-RSH-CAM wasn't run in that cell, and its energies at those charges are given the same changes. Any other charge takes the change of the nearest one that was repeated.", "As the Fermi level rises through the gap, the defect's charge goes from 0 to −1, then −2, then −3. (0/−1) is shallow: no deeper state of its hole was found, and a hydrogen-like model with a calculated band mass of 0.74 free-electron masses binds it by roughly 0.086 eV. (−1/−2) lies 0.63 eV above the valence-band top and 0.75 eV below the conduction-band bottom. (−2/−3) lies 1.08 eV above the valence-band top and 0.30 eV below the conduction-band bottom. No positive state was found to be stable in the gap (though the crossing (+1/−1) lies only 0.25 eV inside the valence band).", "Counting from the valence-band top, the study from r²SCAN+rVV10's energies, in HSE06's gap of 1.5 eV, has (0/−1) at 0.11 eV; (−1/−2) at 0.78 eV; (−2/−3) at 1.22 eV. That puts (0/−1) 1.37 eV, (−1/−2) 0.70 eV and (−2/−3) 0.26 eV below HSE06's conduction-band bottom.", "At a charge of −1, it has 6 S at 2.61 Å, where Mo had 6 S at 2.39 Å. At a charge of −2, with one unpaired electron and 70% of the atoms' spin on six Mo and one Gd, it has 6 S at 2.61 Å, where Mo had 6 S at 2.39 Å. At a charge of −3, it has 6 S at 2.61 Å, where Mo had 6 S at 2.39 Å.", "The defect's own relaxation in DD-RSH-CAM gained 0.02 eV at +1, 0.03 eV at 0, 0.01 eV at −1, 0.01 eV at −2 and 0.01 eV at −3.", "Each layer's mean position in its plane was held, since in a supercell one defect can make whole layers slide, as it couldn't in a large crystal. The 4f electrons of Gd are held in the core, so any band edge, level or trapping that they would bring is left out. That near the conduction-band bottom, and at so high a charge, (−2/−3) may not lie in the gap at all, given the error of the correction for the cell's size.", "A shallow level's depth isn't the hybrid's own, since the model takes the mass and permittivity that the study in r²SCAN used."]}, "run_times": ["HSE06 single point, with a search for lower states, in our DFT code (54 atoms): 13 s on one H200.", "HSE06 relaxation, with a search for lower states, in our DFT code, 7 runs (54 atoms): 12 to 50 s each on one H200.", "HSE06 band edges of the host in our DFT code, 2 runs (6 atoms): 6 to 8 s each on 16 vCPUs (AMD EPYC).", "HSE06 relaxation of the host's own cell in our DFT code (6 atoms): 13 s on 8 vCPUs (AMD EPYC).", "DD-RSH-CAM single point, with a search for lower states, in our DFT code (54 atoms): 23 s on one H200.", "DD-RSH-CAM relaxation, with a search for lower states, in our DFT code, 7 runs (54 atoms): 13 to 86 s each on one H200.", "DD-RSH-CAM band edges of the host in our DFT code, 2 runs (6 atoms): 11 to 22 s each on 16 vCPUs (AMD EPYC, Intel Xeon).", "DD-RSH-CAM relaxation of the host's own cell in our DFT code (6 atoms): 11 s on 8 vCPUs (AMD EPYC).", "HSE06 single point of a reference in our DFT code, 2 runs (1 to 2 atoms): 19 to 26 s each on 8 vCPUs (AMD EPYC).", "r²SCAN+rVV10 single point, with a search for lower states, in our DFT code, 5 runs (54 atoms): 57 to 362 s each on 8 vCPUs (AMD EPYC).", "r²SCAN+rVV10 single point of a reference in our DFT code, 2 runs (1 to 2 atoms): 6 to 8 s each on 8 vCPUs (AMD EPYC).", "G₀W₀ of the host in our DFT code (6 atoms): 8 s on 16 vCPUs (AMD EPYC).", "G₀W₀ of a doped supercell in our DFT code, 2 runs (54 atoms): 54 to 55 s each on 16 vCPUs (AMD EPYC)."]}